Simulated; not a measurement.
{"guest": "Al", "face": "Rh(111)", "about": "Al in place of Rh, from the face inwards. That bears on whether it gathers at the face of a growing film of Rh, or is buried in it. The face was cut from the crystal with a = 3.81 Å. In r²SCAN+rVV10 a thinner clean slab has a lower magnetic state, which isn't used.", "method": "Plane-wave PAW DFT in VASP 6.6.1, with its usual datasets at 450 eV. rev-vdW-DF2 made the structures, from the proposals of the learned potential PET-MAD. RPBE, BEEF-vdW and r²SCAN+rVV10 are single points on those, with all lengths scaled to each one's own lattice. The face is an ideal one, in a small cell with no other defect, and energies are electronic unless they say otherwise. The slab is Rh54, 10.9 Å thick with its lowest 18 atoms held, in a cell of 0.56 nm² by 24.5 Å. Its k-mesh is 3×3 for structures and 4×4 shifted for energies, which are extrapolated from a Gaussian smearing of 0.2 eV, and have a dipole correction. The slab's runs have no spin, and each state was tested for a magnet from one start in rev-vdW-DF2. Against rev-vdW-DF2's, lengths are +1.2% in RPBE, +1.2% in BEEF-vdW, -0.3% in r²SCAN+rVV10. The guest is counted from solid Al, and the atom that it replaces from solid Rh.", "search": "One Rh atom was replaced in each of 3 of its planes. At each site, PET-MAD relaxed 32 starts up to 1.5 Å off the site, and DFT the lowest one or two that stayed within 2.4 Å of it and left the other atoms on theirs. Any structure in which whole planes of the film had slid was set aside, even if lower, since these values are for the unfaulted film. The guest may be lower between the atoms, on top of the face, or where a neighbour has filled the site, none of which is sought here, and nor is any barrier.", "known_errors": ["Our check against measurements, mostly quoted ones, had only lone atoms in pure metals, with no halogen and only two on a lattice site. It added the interstitials' zero-point energies. For the deepest H's energy against the enthalpy of solution in the bulk, in 14 cases (H), rev-vdW-DF2 was off by a mean 0.11 eV (24% of their mean size), and by 21% in the changes between them, which met our mark. The first figure is 42% in RPBE, 52% in BEEF-vdW and 23% in r²SCAN+rVV10. For the face's state against the deepest, beside the enthalpy of segregation, in 15 cases (C, S, Si and H), rev-vdW-DF2 was off by a mean 0.29 eV (23% of their mean size), and by 56% in the changes between them, which missed our mark. The first figure is 25% in RPBE, 25% in BEEF-vdW and 30% in r²SCAN+rVV10. Those on a lattice site were off by 0.70 eV (50%) and 0.75 eV (79%), against measurements that we had marked beforehand as weak.", "In random samples, the differences between a case's states and tops moved by a mean 0.01 eV (1% of their mean size) and at most 0.10 eV, in 174 cases, with two more k-points each way in rev-vdW-DF2. Lone atoms' formation energies then moved by a mean 0.01 eV (1% of their mean size) and at most 0.14 eV, in 171 cases. The Bader charges' grid wasn't tested.", "Our DFT code, a second code with its own datasets, differed on the energies between states and tops by a mean 0.02 eV (1% of their mean size) and at most 0.14 eV, in 122 cases, and in r²SCAN+rVV10 by a mean 0.02 eV (1% of their mean size) and at most 0.15 eV, in 122 cases. It didn't repeat the formation energies.", "On lattice sites, a larger slab moved those differences in rev-vdW-DF2 by a mean 0.11 eV (13% of their mean size) and at most 0.53 eV, in 18 cases, and the formation energies by a mean 0.09 eV (5% of their mean size) and at most 0.59 eV, in 20 cases.", "Between the atoms, a larger slab moved those differences in rev-vdW-DF2 by a mean 0.08 eV (4% of their mean size) and at most 0.37 eV, in 9 cases, and the formation energies by a mean 0.05 eV (4% of their mean size) and at most 0.20 eV, in 9 cases.", "With three times the starts, on the same potential, 1 of 119 states and 1 of 15 tops were new or over 0.05 eV lower."], "sites": [{"site_under_the_outermost_atoms_Å": 0.0, "the_guest_lies": "in the site", "formation_energy_eV": {"rev-vdW-DF2": -2.09, "RPBE": -1.95, "BEEF-vdW": -1.98, "r²SCAN+rVV10": -2.17, "range": "0.22 eV, 11% of their mean size", "signs": "agree"}, "energy_over_that_at_4.3_Å_eV": {"rev-vdW-DF2": -0.43, "RPBE": -0.26, "BEEF-vdW": -0.26, "r²SCAN+rVV10": -0.42, "range": "0.17 eV, 50% of their mean size", "signs": "agree"}, "in_rev-vdW-DF2": {"move_off_the_site_Å": 0.04, "height_over_the_clean_face's_outermost_atoms_Å": 0.04, "nearest_neighbours_Å": {"Rh": [2.68, 2.68, 2.68, 2.68, 2.68, 2.68, 2.68, 2.69, 2.69]}, "bader_charge_e": 1.62, "largest_move_of_a_film_atom_Å": 0.02, "it_and_its_neighbours_Å": "Al 0.00 0.00 0.04; Rh 1.34 0.77 -2.16; Rh 2.68 -0.01 0.01; Rh 1.33 2.33 0.01; Rh -1.34 0.77 -2.16; Rh 0.00 -1.55 -2.16; Rh 1.35 -2.32 0.01; Rh -1.34 2.33 0.01; Rh -2.69 -0.01 0.01; Rh -1.35 -2.32 0.01"}}, {"site_under_the_outermost_atoms_Å": 2.2, "the_guest_lies": "in the site", "formation_energy_eV": {"rev-vdW-DF2": -2.07, "RPBE": -2.1, "BEEF-vdW": -2.12, "r²SCAN+rVV10": -2.24, "range": "0.17 eV, 8% of their mean size", "signs": "agree"}, "energy_over_that_at_4.3_Å_eV": {"rev-vdW-DF2": -0.41, "RPBE": -0.41, "BEEF-vdW": -0.4, "r²SCAN+rVV10": -0.49, "range": "0.09 eV, 21% of their mean size", "signs": "agree"}, "in_rev-vdW-DF2": {"move_off_the_site_Å": 0.02, "height_over_the_clean_face's_outermost_atoms_Å": -2.14, "nearest_neighbours_Å": {"Rh": [2.62, 2.62, 2.62, 2.67, 2.67, 2.67, 2.67, 2.67, 2.67, 2.69, 2.69, 2.69]}, "bader_charge_e": 2.03, "largest_move_of_a_film_atom_Å": 0.03, "it_and_its_neighbours_Å": "Al 0.00 0.00 -2.14; Rh 0.00 1.53 -0.01; Rh 1.33 -0.77 -0.01; Rh -1.33 -0.77 -0.01; Rh 1.33 2.31 -2.16; Rh -1.34 2.31 -2.16; Rh 2.67 0.00 -2.16; Rh -2.67 0.00 -2.16; Rh 1.33 -2.31 -2.16; Rh -1.33 -2.31 -2.16; Rh -1.34 0.78 -4.34; Rh 1.34 0.78 -4.34; Rh 0.00 -1.55 -4.34"}}, {"site_under_the_outermost_atoms_Å": 4.3, "the_guest_lies": "in the site", "formation_energy_eV": {"rev-vdW-DF2": -1.66, "RPBE": -1.69, "BEEF-vdW": -1.72, "r²SCAN+rVV10": -1.76, "range": "0.10 eV, 6% of their mean size", "signs": "agree"}, "in_rev-vdW-DF2": {"move_off_the_site_Å": 0.01, "height_over_the_clean_face's_outermost_atoms_Å": -4.35, "nearest_neighbours_Å": {"Rh": [2.67, 2.67, 2.67, 2.67, 2.67, 2.67, 2.69, 2.69, 2.69, 2.69, 2.69, 2.69]}, "bader_charge_e": 1.96, "largest_move_of_a_film_atom_Å": 0.03, "it_and_its_neighbours_Å": "Al 0.00 0.00 -4.35; Rh 1.34 2.32 -4.34; Rh 2.67 0.00 -4.34; Rh -1.34 2.32 -4.34; Rh 1.34 -2.32 -4.34; Rh -2.67 0.00 -4.34; Rh -1.34 -2.32 -4.34; Rh 0.00 1.54 -2.14; Rh 1.33 -0.77 -2.14; Rh -1.33 -0.77 -2.14; Rh 1.34 0.78 -6.55; Rh -1.34 0.78 -6.55; Rh 0.00 -1.55 -6.55"}}], "run_times": ["rev-vdW-DF2 single points on a crystal at several volumes in VASP, 2 runs (1 atoms): 361 to 364 s each on 16 vCPUs (AMD EPYC).", "RPBE single points on a crystal at several volumes in VASP, 2 runs (1 atoms): 19 to 28 s each on 16 vCPUs (AMD EPYC, Intel Xeon).", "BEEF-vdW single points on a crystal at several volumes in VASP, 2 runs (1 atoms): 242 to 347 s each on 16 vCPUs (AMD EPYC, Intel Xeon).", "r²SCAN+rVV10 single points on a crystal at several volumes in VASP, 2 runs (1 atoms): 82 to 100 s each on 16 vCPUs (AMD EPYC).", "a search with the learned potential PET-MAD, 4 runs (54 atoms): 45 to 54 s each on 16 vCPUs (AMD EPYC).", "rev-vdW-DF2 relaxation of a slab in VASP, with the learned potential PET-MAD choosing the steps, 5 runs (54 atoms): 1,055 to 1,322 s each on 16 vCPUs (AMD EPYC).", "rev-vdW-DF2 single point on a slab in VASP, with Bader's charges by critic2, 4 runs (54 atoms): 571 to 1,159 s each on 16 vCPUs (AMD EPYC, Intel Xeon).", "RPBE, BEEF-vdW and r²SCAN+rVV10 single points on a slab in VASP, 4 runs (54 atoms): 2,144 to 4,617 s each on 16 vCPUs (AMD EPYC, Intel Xeon).", "rev-vdW-DF2 test for spin in VASP, 4 runs (54 atoms): 2,269 to 10,031 s each on 16 vCPUs (AMD EPYC)."]}